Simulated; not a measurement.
{"formula": "Sr2ZnO3", "space_group": "Pnma", "property": "surface energy and band edges", "of": {"face": "(1 0 1)", "termination": "Sr, with 2 O at 1.24 Å and Sr at 1.91 Å beneath it as cut"}, "method": {"name": "r²SCAN on a slab, with HSE06 for the band edges that are marked so", "program": "dft", "known_error": "In our tests on ten faces, ionisation energies were on average 0.4 eV off in HSE06 and 0.8 in r²SCAN, and up to 1.1 and 1.7 too low (MgO), and seven faces' affinities 0.3 and 0.4 eV off on average, and up to 0.9 and 1.2; the surface energy is untested."}, "notes": ["The band edges are the crystal's own, and leave out the face's states in the gap.", "The cut isn't flat, but goes round some atoms.", "The cut breaks 22.0 Sr–O (2.55 to 2.60 Å) bonds per nm², for the two new faces together.", "The slab is bare and stoichiometric. A learned potential (PET-OMat) chose its cut and starting positions, from which r²SCAN relaxed it, with its middle held. A reconstruction may have been missed.", "The remaining notes are on the crystal's structure and ground state.", "The gap in r²SCAN is typically 20 to 30% too narrow, by our tests."], "caution": "Some of these results are doubtful; see the notes after them.", "values": {"surface_energy_J_per_m2": 1.08, "ionisation_energy_eV": 2.71, "electron_affinity_eV": -0.58, "ionisation_energy_hse06_eV": 3.36, "electron_affinity_hse06_eV": -0.94, "gap_at_face_eV": 1.33, "filled_surface_states_above_valence_top_eV": 0.29, "empty_surface_states_below_conduction_bottom_eV": 1.67, "tensile_surface_stress_averaged_over_directions_N_per_m": -0.4, "outer_atoms_move_out_from_slab_middle_A": {"Sr": -0.3}}, "structure": {"cell": {"a": 7.222, "b": 3.485, "c": 13.917}, "sites": [["Sr", "4c", 0.0912, 0.25, 0.2175], ["Sr", "4c", 0.2196, 0.25, 0.9514], ["Zn", "4c", 0.1121, 0.25, 0.6248], ["O", "4c", 0.0197, 0.25, 0.4], ["O", "4c", 0.1655, 0.25, 0.7667], ["O", "4c", 0.363, 0.25, 0.5711]], "relaxed_in": "r²SCAN", "starting_structure": "a guess, made by putting other elements into another crystal's structure, and relaxing or resizing it with learned potentials", "slab": {"atoms": 72, "thickness_A": 19.2, "surface_cell": {"a": 3.49, "b": 15.68, "gamma": 90.0}}}, "ground_state": {"method": "r²SCAN", "program": "dft", "energy_above_hull_meV_per_atom": 6, "magnetic_order": "none"}, "notes_on_the_results": {"notes": ["The lowest of the face's empty states lies only 1.08 eV under the vacuum level, and so may reach well outside the face.", "Another cut of this face gives 1.09 J/m²."]}, "run_times": {"this_property": ["The learned potential PET-OMat, first guess at the structure, which DFT may not use (24 atoms): 11 s on 4 vCPUs (Intel Xeon).", "The learned potential PET-OMat, screening and relaxations of candidate slabs, 3 runs (at most 128 atoms): from 91 s (1 face) to 5.7 min (15 faces) on 16 vCPUs, summing to 9.0 min.", "r²SCAN single point, 10 runs (cell with vacuum): from 29 s (48 atoms, 18 k-points) to 91 s (72 atoms, 12 k-points) on 16 vCPUs (Intel Xeon), summing to 8.8 min.", "r²SCAN single point, 9 runs: from 24 s (24 atoms, 36 k-points) to 44 s (48 atoms, 4 k-points, cell with vacuum) on 4 vCPUs (Intel Xeon), summing to 5.2 min.", "r²SCAN relaxation in a fixed cell, 10 runs (cell with vacuum): from 20 s (24 atoms, 15 k-points, 5 steps) to 74 s (48 atoms, 15 k-points, 5 steps) on 16 vCPUs (Intel Xeon), summing to 7.7 min.", "r²SCAN single point with band energies, 5 runs (cell with vacuum): from 67 s (48 atoms, 18 k-points, bands at 28 k-points) to 3.1 min (72 atoms, 12 k-points, bands at 23 k-points) on 16 vCPUs (Intel Xeon), summing to 11 min.", "r²SCAN single point with band energies, 2 runs (24 atoms, 24 k-points, bands at 1 k-point): 17 to 20 s each on 4 vCPUs (Intel Xeon).", "HSE06 single point, 6 runs: from 43 s (24 atoms, 24 k-points) to 82 s (48 atoms, 4 k-points, cell with vacuum) on 16 vCPUs (Intel Xeon), summing to 6.5 min.", "Together these used 12 vCPU-hours.", "These runs were for 5 cuts of its faces together."]}}